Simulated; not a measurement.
{"formula": "Pb2BiI", "space_group": "R-3m", "property": "relaxed structure and formation energy", "method": {"name": "r²SCAN+rVV10", "program": "dft"}, "notes": ["A learned potential took the relaxation's first steps, and DFT finished it. No distortion of lower symmetry was looked for, except any that an order of spins or orbitals brings, so the crystal may be unstable against one.", "The hull is built from a list of measured and predicted phases of these elements, in the same method. Most of those were relaxed by a learned potential and then loosely by DFT, which in a few left the potential's cell as it was.", "Without spin–orbit coupling, which lowers free atoms of Tl, Pb, Bi and Po, the cohesive energy is too high.", "The formation energy is relative to fcc Pb, rhombohedral Bi and solid I₂.", "Our list of phases has no other structure of this formula, so none was compared."], "caution": "Some of these results are doubtful; see the notes after them.", "structure": {"cell": {"a": 4.68, "c": 23.208}, "sites": [["Pb", "6c", 0, 0, 0.2609], ["Bi", "3a", 0, 0, 0], ["I", "3b", 0, 0, 0.5]], "relaxed_in": "r²SCAN+rVV10", "before_relaxation": {"source": "a calculated one from the Alexandria database", "space_group": "R-3m", "cell": {"a": 4.75, "c": 23.414}, "sites": [["Pb", "6c", 0, 0, 0.2609], ["Bi", "3a", 0, 0, 0], ["I", "3b", 0, 0, 0.5]]}}, "values": {"formation_energy_eV_per_atom": -0.259, "energy_above_hull_meV_per_atom": 15, "cohesive_energy_eV_per_atom": 2.81, "band_gap_eV": 0.0, "states_at_fermi_level_per_eV_per_atom": 0.019, "unenhanced_sommerfeld_coefficient_mJ_per_K2_per_mol_of_atoms": 0.05, "density_g_per_cm3": 8.49, "volume_Å3_per_atom": 36.69, "magnetic_order": "none", "formation_energy_with_spin_orbit_eV_per_atom": -0.214, "band_gap_with_spin_orbit_eV": 0.0, "states_at_fermi_level_with_spin_orbit_per_eV_per_atom": 0.13, "dimensions_of_bonding": 3, "is_polar": false, "nearest_neighbours_Å": {"Pb–Bi": 3.18, "Pb–I": 3.48}, "neighbours": {"Pb": "3 Bi at 3.18 Å and 3 I at 3.48 Å", "Bi": "6 Pb at 3.18 Å [octahedron, angles 85 to 95°]", "I": "6 Pb at 3.48 Å [IPb₆ octahedron, angles 85 to 95°]"}, "lowest_mixture_of_other_formulas": [{"formula": "PbI2", "space_group": "P6_3mc", "share_of_atoms": 0.375, "formation_energy_eV_per_atom": -0.732, "structure_is_from": "the Materials Project"}, {"formula": "Pb", "share_of_atoms": 0.375}, {"formula": "Bi", "share_of_atoms": 0.25}], "energy_above_that_mixture_meV_per_atom": 15}, "notes_on_the_results": {"notes": ["The values with spin–orbit coupling rest on a further run, with no atom moved. All the others leave it out. In our tests on four compounds of Pb, formation energies lay 0.12 eV per atom below measured enthalpies on average without the coupling, and 0.03 below with it. The states vary steeply with energy near the Fermi level, so their average can be far from the density at that level itself.", "The states at the Fermi level are averaged over about 0.1 eV. The mesh of k-points doesn't resolve so few, so they and the Sommerfeld coefficient are only rough.", "Through its 3 I, Pb shares edges with 3 Pb, and corners with 9 Pb (Pb–I–Pb 85 to 180°). That count leaves out Bi.", "No moments survive from a start with parallel spins.", "It has no gap, as the valence and conduction bands overlap, by at least 0.03 eV.", "With spin–orbit coupling it has no gap, as the valence and conduction bands overlap by at least 0.60 eV. Without it there is none, as they overlap by at least 0.03 eV. The two overlaps come from different k-points, so a change in them needn't all be the coupling's.", "Its bands, in r²SCAN+rVV10, touch or overlap only slightly, and that functional can close a real gap."], "on_the_method": {"known_error": "On compounds with a large volume per atom in our tests, it missed measured formation enthalpies by 0.06 eV per atom and volumes by 1.7% on average. Its competing phases and elements may have used any of our builds. Put on one zero, their energies agreed within 0.13 meV per atom in nine of ten, but about one magnetic run in fifty ended in another state."}}, "run_times": {"relaxation_and_ground_state": ["The learned potential PET-MAD, first guess at the structure, which DFT may not use (4 atoms): 14 s on 4 vCPUs (AMD EPYC).", "r²SCAN+rVV10 single point, 3 runs (4 atoms): from 9 s (64 k-points, spin-polarised) to 10 s (256 k-points, light settings) on 4 vCPUs (Intel Xeon), summing to 28 s.", "r²SCAN+rVV10 relaxation (4 atoms, 256 k-points, 5 steps): 18 s on 4 vCPUs (Intel Xeon).", "r²SCAN+rVV10 relaxation (4 atoms, 1,372 k-points, 4 steps): 14 s on 16 vCPUs (Intel Xeon).", "r²SCAN+rVV10 single point with band energies, 3 runs (4 atoms, 338 k-points): from 10 s (bands at 19 k-points) to 28 s (bands at 154 k-points) on 4 vCPUs (Intel Xeon), summing to 48 s.", "r²SCAN+rVV10 single point with band energies (4 atoms, 338 k-points, bands at 522 k-points): 14 s on 16 vCPUs (Intel Xeon).", "r²SCAN+rVV10 single point with density of states (4 atoms, 864 k-points): 28 s on 4 vCPUs (Intel Xeon).", "r²SCAN+rVV10+SOC single point with density of states (4 atoms, 864 k-points): 6 s on 16 vCPUs (AMD EPYC).", "r²SCAN+rVV10+SOC single point with band energies (4 atoms, 864 k-points, bands at 10 k-points): 16 s on 16 vCPUs (Intel Xeon).", "Together these used 22 vCPU-minutes."]}}